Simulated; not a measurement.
{"formula": "Ag6Au5Zn", "space_group": "C2/m", "property": "Mössbauer parameters", "of": {"nucleus": "197Au"}, "method": {"name": "r²SCAN", "program": "dft", "known_error": "Those of linear gold(I) were 11 to 38% too small, and those of square-planar gold(III) up to 1.9 mm/s off, most of all where the measured one is near zero."}, "notes": ["Spin–orbit coupling is left out, which can move the gradients at and beside Au. In our tests it moved some heavy elements' by next to nothing, and Bi's in Bi₂Se₃ by over half."], "caution": "Some of these results are doubtful; see the notes after them.", "values": {"sites": {"Au1": {"isomer_shift_mm_per_s": null, "quadrupole_splitting_mm_per_s": 0.79, "Vzz_1e21_V_per_m2": 7.36, "asymmetry": 0.25, "Vzz_axis": "along a"}, "Au2": {"isomer_shift_mm_per_s": null, "quadrupole_splitting_mm_per_s": -0.75, "Vzz_1e21_V_per_m2": -6.5, "asymmetry": 0.76, "Vzz_axis": "along b (towards a neighbouring Au)"}, "Au3": {"isomer_shift_mm_per_s": null, "quadrupole_splitting_mm_per_s": -0.7, "Vzz_1e21_V_per_m2": -6.55, "asymmetry": 0.12, "Vzz_axis": "along c"}}}, "structure": {"cell": {"a": 9.602, "b": 8.606, "c": 5.029, "beta": 99.32}, "sites": [["Ag", "4i", 0.2497, 0, 0.7433], ["Ag", "8j", 0.2488, 0.335, 0.7501], ["Au", "2a", 0, 0, 0], ["Au", "4g", 0, 0.3377, 0], ["Au", "4h", 0, 0.1741, 0.5], ["Zn", "2d", 0, 0.5, 0.5]], "relaxed_in": "r²SCAN", "starting_structure": "a calculated one from the Alexandria database"}, "ground_state": {"method": "r²SCAN", "program": "dft", "energy_above_hull_meV_per_atom": 29, "magnetic_order": "none"}, "notes_on_the_results": {"notes": ["The parameters are for atoms at rest. Velocities are for the γ ray of 77.3 keV. The splitting has the sign of eQVzz, for the ground level's tabulated quadrupole moment Q of +547 mb (Stone, IAEA, INDC(NDS)-0833, 2021). A site's number counts its element's sites in the structure's order.", "At Au1 the isomer shift comes out as +0.17 mm/s.", "At Au1, a coarser mesh of k-points changes the quadrupole splitting by 0.07 mm/s.", "At Au2 the isomer shift comes out as +0.58 mm/s.", "At Au2, a coarser mesh of k-points changes the quadrupole splitting by 0.04 mm/s.", "At Au3 the isomer shift comes out as +0.54 mm/s.", "At Au3, a coarser mesh of k-points changes the quadrupole splitting by 0.06 mm/s.", "By Löwdin's projections in the DFT code, Au1's d orbitals hold 9.79 electrons, and dxy + dx²−y² − (dxz + dyz)/2 − dz² is −0.01, with z along the axis of Vzz; Au2's d orbitals hold 9.79 electrons, and dxy + dx²−y² − (dxz + dyz)/2 − dz² is +0.01, with z along the axis of Vzz; Au3's d orbitals hold 9.79 electrons, and dxy + dx²−y² − (dxz + dyz)/2 − dz² is 0.00, with z along the axis of Vzz. These counts move charge from anions to cations, so they compare only between sites with like neighbours, and to about 0.03 electron. A positive imbalance makes Vzz more positive, but uneven p orbitals, which aren't counted, often outweigh it.", "The isomer shift is against a source in Pt, from the density at the nucleus by a straight line that is fitted to the measured shifts of 12 sites. It misses those by nearly a fifth of their range, so the shift isn't given as a value.", "The remaining notes are on the crystal's structure and ground state.", "Another structure of this formula, one from Alexandria in space group Immm, lies 8 meV per atom below the crystal."]}, "run_times": {"this_property": ["r²SCAN single point with electric field gradients (12 atoms, 1,008 k-points): 53 s on 16 vCPUs (Intel Xeon).", "r²SCAN single point with electric field gradients on a coarser k-mesh as a check (12 atoms, 500 k-points): 2.6 min on 4 vCPUs (Intel Xeon).", "r²SCAN single point (12 atoms, 500 k-points): 73 s on 16 vCPUs (Intel Xeon).", "Together these used 44 vCPU-minutes."]}}